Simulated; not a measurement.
{"formula": "Th(C2O4)2·2H2O", "space_group": "C2/c", "property": "surface energy and band edges", "of": {"face": "(1 0 0)", "termination": "H, with H at 0.12 Å, half a plane of O at 0.56 Å and O at 1.74 Å beneath it as cut"}, "method": {"name": "r²SCAN+rVV10 on a slab, with HSE06 for the band edges that are marked so", "program": "dft", "known_error": "In our tests on ten faces, ionisation energies were on average 0.4 eV off in HSE06 and 0.8 in r²SCAN, and up to 1.1 and 1.7 too low (MgO), and seven faces' affinities 0.3 and 0.4 eV off on average, and up to 0.9 and 1.2; the surface energy is untested."}, "notes": ["Layers, chains or molecules can stay where the learned potential left them, with forces under the limit, so the outer atoms' moves are unsure.", "The cut isn't flat, but goes round some atoms.", "The cut breaks only hydrogen bonds, 9.6 H···O (1.83 to 1.88 Å) per nm², for the two new faces together.", "The slab is bare and stoichiometric. A learned potential (PET-OMat) chose its cut and starting positions, from which r²SCAN+rVV10 relaxed it, with its middle held. A reconstruction may have been missed.", "The values leave out spin–orbit coupling.", "The remaining notes are on the crystal's structure and ground state.", "The gap in r²SCAN+rVV10 is typically 20 to 30% too narrow, by our tests."], "values": {"surface_energy_J_per_m2": 0.27, "cleavage_energy_meV_per_A2": 33.2, "ionisation_energy_eV": 6.77, "electron_affinity_eV": 2.94, "ionisation_energy_hse06_eV": 7.63, "electron_affinity_hse06_eV": 2.45, "gap_at_face_eV": 3.83, "tensile_surface_stress_averaged_over_directions_N_per_m": 0.2, "outer_atoms_move_out_from_slab_middle_A": {"H": -0.15}}, "structure": {"cell": {"a": 9.95, "b": 8.611, "c": 9.644, "beta": 90.98}, "sites": [["Th", "4e", 0, 0.2455, 0.25], ["H", "8f", 0.196, 0.2522, 0.6452], ["H", "8f", 0.2083, 0.1284, 0.768], ["C", "8f", 0.0509, 0.4536, 0.5436], ["C", "8f", 0.0685, 0.0317, 0.9769], ["O", "8f", 0.0839, 0.3223, 0.4988], ["O", "8f", 0.0933, 0.484, 0.1526], ["O", "8f", 0.1074, 0.0145, 0.3598], ["O", "8f", 0.1289, 0.1217, 0.0571], ["O", "8f", 0.2476, 0.2848, 0.278]], "relaxed_in": "r²SCAN+rVV10", "starting_structure": "a measured one from the Crystallography Open Database", "slab": {"atoms": 190, "thickness_A": 24.9, "surface_cell": {"a": 9.64, "b": 8.61, "gamma": 90.0}}}, "ground_state": {"method": "r²SCAN+rVV10", "program": "dft", "energy_above_hull_meV_per_atom": 68, "magnetic_order": "none"}, "run_times": {"this_property": ["The learned potential PET-OMat, first guess at the structure, which DFT may not use (38 atoms): 17 s on 4 vCPUs (AMD EPYC).", "The learned potential PET-OMat, screening and relaxations of candidate slabs, 4 runs: from 10 s (at most 128 atoms) to 18 min (at most 128 atoms, 10 faces) on 16 vCPUs (AMD EPYC), summing to 41 min.", "r²SCAN+rVV10 relaxation in a fixed cell, 4 runs (4 k-points, cell with vacuum): from 56 s (190 atoms, 5 steps) to 11 min (228 atoms, 23 steps) on 16 vCPUs, summing to 17 min.", "r²SCAN+rVV10 single point, 8 runs: from 8 s (38 atoms, 48 k-points) to 85 s (228 atoms, 6 k-points, cell with vacuum) on 16 vCPUs, summing to 5.6 min.", "r²SCAN+rVV10 single point with band energies, 3 runs: from 11 s (38 atoms, 30 k-points, bands at 1 k-point) to 3.9 min (228 atoms, 6 k-points, bands at 14 k-points, cell with vacuum) on 16 vCPUs (Intel Xeon), summing to 6.8 min.", "r²SCAN+rVV10 single point with band energies (38 atoms, 16 k-points, bands at 1 k-point): 20 s on 4 vCPUs (Intel Xeon).", "HSE06 single point with band energies (38 atoms, 16 k-points, bands at 3 k-points): 28 s on 16 vCPUs (AMD EPYC).", "HSE06 single point, 2 runs (cell with vacuum): 3.4 min (152 atoms, 2 k-points) and 3.6 min (114 atoms, 4 k-points) on 16 vCPUs (Intel Xeon).", "Together these used 21 vCPU-hours.", "These runs were for 2 cuts of its faces together."]}}